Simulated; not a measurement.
{"formula": "Cs2PaPuS4", "space_group": "P2/m", "property": "orbital make-up of the electronic states", "method": {"name": "r²SCAN+rVV10, with Löwdin's projections of the states", "program": "our DFT code", "known_error": "In our tests on 61 crystals, our DFT code and VASP agreed within 0.05 eV on a centre and 1 point on a share nine times in ten, but another choice of orbitals often changes a share by 10 to 60% of itself, and typically moves a centre by 0.1 eV, or by 0.3 for an early metal's d and 0.7 for a metal's p."}, "notes": ["Our DFT code projects the states on free atoms' orbitals, made orthogonal by Löwdin's method, and our own script averages over energy, so counts and shares are approximate.", "A shell's centre is the mean energy of the middle 80% of its filled states, over all its element's atoms, and its marks are the means around their 10% and 90% points. Its count includes its share of the bonds, so a formally empty shell has one too.", "Energies are from the Fermi level, and states are counted down to −12 eV, or −17 for Cs 5p, Pa 6d, Pu 6d and S 3p. A shell may have gaps between its marks, so its centre is a mean and needn't be a level. Weight in a distant band can pull a mark far out, and the centre too.", "In reality the 5f states of Pa and Pu are much changed by spin–orbit coupling and by correlation, which are left out, so their figures are only a rough guide.", "Densities of states are of both spins, and are converged to about 5%, except beside narrow peaks and in dips. Those at the Fermi level are averaged over about 0.1 eV, so beside a steep edge they take in its tail.", "The empty d shell of Cs isn't projected on, though those of Ca, Sr and Ba are. So the other atoms' figures take in part of that weight, and can read up to about a fifth higher than they would beside one of those three.", "The rest of the states lies in shells that aren't named, such as most elements' outer s, or in no orbital, as between the atoms. Most metals' empty p shells aren't projected on, so their neighbours' counts and shares take in part of that weight.", "The d shells of Pa and Pu are wide enough to take in part of the neighbours' states, so their weight in the filled states and at the Fermi level can be too high.", "These states are calculated without spin–orbit coupling, which would split Cs 5p.", "The remaining notes are on the crystal's structure and ground state.", "Few compounds of Pa have been made, so a missing competing phase is likelier than usual.", "A partly filled 5f shell has several states in r²SCAN, and a calculation can end in one that is up to 0.1 eV per atom above the lowest, with another gap and another ranking of the magnetic orders.", "The ground state's moments on protactinium and plutonium are the spins alone, without the orbital moments that spin–orbit coupling brings. The real moments on protactinium and plutonium, and their order, may be quite different, or they may vanish.", "r²SCAN puts the filled 5f levels of protactinium and plutonium too high and the empty ones too low, which can close a gap, and then makes its magnetic order unreliable.", "r²SCAN+rVV10 can give a metal moments that are too large, or that the real one lacks, and can choose the wrong order."], "caution": "The crystal's structure or ground state is in some doubt; see the notes after the results.", "structure": {"cell": {"a": 7.169, "b": 4.078, "c": 8.398, "beta": 106.05}, "sites": [["Cs", "1a", 0, 0, 0], ["Cs", "1e", 0.5, 0.5, 0], ["Pa", "1f", 0, 0.5, 0.5], ["Pu", "1g", 0.5, 0, 0.5], ["S", "2m", 0.2219, 0, 0.6866], ["S", "2n", 0.26, 0.5, 0.3143]], "relaxed_in": "r²SCAN+rVV10", "starting_structure": "a calculated one from the Alexandria database"}, "values": {"filled_shells": {"Cs 5p": {"electrons_per_atom": 5.9, "centre_eV": -10.44, "lower_mark_eV": -11.0, "upper_mark_eV": -10.0}, "Pa 6d": {"electrons_per_atom": 2.5, "centre_eV": null, "lower_mark_eV": null, "upper_mark_eV": -1.7}, "Pa 5f": {"electrons_per_atom": 1.8, "centre_eV": -1.54, "lower_mark_eV": -3.9, "upper_mark_eV": -0.2}, "Pu 6d": {"electrons_per_atom": 1.9, "centre_eV": null, "lower_mark_eV": null, "upper_mark_eV": -1.8}, "Pu 5f": {"electrons_per_atom": 5.5, "centre_eV": -0.87, "lower_mark_eV": -2.1, "upper_mark_eV": -0.2}, "S 3p": {"electrons_per_atom": 4.7, "centre_eV": -3.99, "lower_mark_eV": -5.1, "upper_mark_eV": -3.2}}, "states_at_the_fermi_level_per_eV_per_atom": 0.51, "mean_states_per_eV_per_atom_in_ranges_from_the_fermi_level": {"−1.5 to 0 eV": 0.58, "−0.3 to 0 eV": 0.7, "0 to 0.3 eV": 0.72, "0 to 1.5 eV": 1.34}, "shares_at_the_fermi_level_percent": {"Pu 5f": 45, "Pa 5f": 29, "Pu 6d": 8, "Pa 6d": 8, "S 3p": 3, "the rest": 6}, "states_at_the_fermi_level_per_eV_per_atom_of_its_element": {"Pa 6d": 0.34, "Pa 5f": 1.18, "Pu 6d": 0.34, "Pu 5f": 1.84, "S 3p": 0.032}}, "ground_state": {"method": "r²SCAN+rVV10", "program": "our DFT code", "energy_above_hull_meV_per_atom": 9, "magnetic_order": "ferromagnetic", "kind_of_order_is_decided_in_this_method": false}, "notes_on_the_results": {"notes": ["Part of Pa 6d lies far down, among the s bands, which pull its lower mark down to −13.8 eV, and can pull its centre too, which comes out at −5.48 eV, so neither is given as a value.", "Part of Pu 6d lies far down, among the s bands, which pull its lower mark down to −13.7 eV, and can pull its centre too, which comes out at −5.70 eV, so neither is given as a value.", "Within 1.5 eV of the Fermi level the density of states, per eV and atom and averaged over about 0.1 eV, is highest (1.94) at +1.25 eV. Within 1.5 eV of the Fermi level it is lowest (0.11) at −1.00 eV.", "The remaining notes are on the crystal's structure and ground state.", "The magnetic order is undecided, since the lowest states are too close to rank with confidence.", "The magnetic order is in doubt, since the runs that ranked the orders may have filled the orbitals differently."]}, "run_times": {"this_property": ["Our DFT code, r²SCAN+rVV10 single point with density of states (8 atoms, 225 k-points, 1,280-point k-mesh for the density of states, spin-polarised): 72 s on 16 vCPUs (AMD EPYC)."]}}